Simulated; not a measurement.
{"step": "CHCCHC* → CCHC* + CH*", "face": "Rh(111)", "about": "Part of a network of reactions for the thermal atomic layer deposition of Rh on itself. The slab was cut from the crystal at rev-vdW-DF2's lattice (a = 3.811 Å), and is 6.6 Å thick, with its lowest 50% of atoms held. In rev-vdW-DF2's tests of this slab with Cl, CO and an adatom, a finer k-mesh than the energies' moved an energy of adsorption by up to 0.01 eV (0.6%), a wider cell (where the site was the same) by 0.04 eV (2.1%), and more held layers by 0.06 eV (3.0%), where the percentages are of those energies' mean size. The clean slab has no moment in rev-vdW-DF2, but r²SCAN+rVV10 has a magnetic state that is 3 meV an atom lower, which isn't used.", "method": "Plane-wave PAW DFT in our DFT code. rev-vdW-DF2 made the structures and vibrations, from starts that learned potentials proposed, and r²SCAN+rVV10, optB88-vdW and RPBE are single points on those structures. optB88-vdW is close kin to rev-vdW-DF2, so their agreement shows little, and RPBE has no dispersion, so it binds large fragments too weakly. A star marks what is adsorbed. Each fragment is alone in its cell on a clean face, where a film that grows is crowded and rough. Energies are electronic, with no zero-point energy unless they say so. The slab is Rh64, with its lowest 32 atoms held, in a cell of 1.01 nm² by 22.5 Å, with a dipole correction. Its k-mesh is 2×2 shifted for structures and 3×3 shifted for energies, which are extrapolated from a Gaussian smearing of 0.2 eV. Each energy had a search for lower electronic states. rev-vdW-DF2's also tested for a magnet, and the other methods have spin only where it found one. Wavenumbers are with the slab held still, so by the reduced mass the stretch of a bond to one of its atoms is too low, by up to about half where that atom is much the lighter. Reactants and products are each at their lowest found, and apart, from runs that aren't among those timed here. Atoms count as bonded within 1.22 times the sum of their covalent radii plus 0.1 Å, and hollows of different stacking aren't told apart.", "search": "The learned potential PET-MAD began 18 scans and 40 guesses with the bonds half made, and refined the lowest, which it also tried at 24 other places. Another learned potential climbed from 32 copies of the lowest tops. DFT tried 2 of the lowest paths, and a lower one may exist. Moves between sites and conformers are taken to be faster than the step. One calculator jumped between all these structures, which is the likely cause of any warning on its trajectory's energy.", "known_errors": ["Against 15 barriers of small molecules on Ru, Rh, Ir and NiAl, derived from measurements (three are those of functionals that match molecular beams, one of them RPBE), the mean absolute error was 0.41 eV (46% of the mean size) in rev-vdW-DF2, 0.50 (55%) in r²SCAN+rVV10, 0.35 (39%) in optB88-vdW and 0.16 (18%) in RPBE. On average rev-vdW-DF2 put the 7 from the gas 0.56 eV (77%) too low, the 5 splittings on the surface 0.29 eV (31%) too low and the 3 recombinations 0.28 eV (22%) too high. In rev-vdW-DF2, 29 differences between them of over 0.2 eV (0.87 on average) were 58% off, and 86% had the right sign. So rev-vdW-DF2 missed our pass mark (0.2 eV and 25%, with differences under 50% off and 85% right in sign). RPBE met it. Trends between faces are barely tested. No measured case had a halogen, a precursor or a large ligand, or was on Mo or a silicide.", "A random 162 steps were searched again on PET-MAD alone, about three times as hard and from another seed. In rev-vdW-DF2 its top was over 0.1 eV lower (about 14% of a typical barrier) in 24, and that much higher in 11. Only 10 of the lower ones were converged saddles that lead to the products, and those were at most 0.5 eV lower.", "As a test of the program alone, VASP made r²SCAN+rVV10 single points on the same structures for 1099 steps of smaller fragments without spin. Its barriers differed from our DFT code's by a mean 0.004 eV (0.6% of their mean size), and by at most 0.03."], "outcome": "The top is a saddle that was converged on DFT's forces, with a negative curvature along its mode. DFT relaxations from its two sides gave the structures before and after it. Those could stop at 0.05 eV/Å, so either may be a shelf and no true minimum. The C–C distance is already 2.17 Å in the minimum before this saddle, which is past what counts as a bond. DFT also followed that first stretch, and its top lies 0.10 eV lower in rev-vdW-DF2, though that is no converged saddle.", "top_above_the_reactants_eV": {"rev-vdW-DF2": 1.31, "r²SCAN+rVV10": 1.33, "optB88-vdW": 1.32, "RPBE": 1.28, "range": "0.05 eV, 4% of their mean size (0.02 eV without RPBE)"}, "reaction_energy_eV": {"rev-vdW-DF2": 0.07, "r²SCAN+rVV10": 0.02, "optB88-vdW": 0.11, "RPBE": 0.08, "range": "0.09 eV, of values near zero (0.09 eV without RPBE)", "signs": "too near zero to tell"}, "rates": {"about": "By transition-state theory, at kT/h over the highest in free energy of the top and the two sides, with no tunnelling, diffusion or count of equivalent paths. Where two fragments meet, a constant is per site, and is to be multiplied by both coverages. The adsorbate's atoms vibrate harmonically on a rigid slab, with imaginary modes and those under 50 cm⁻¹ raised to that, which understates the entropy of what is loosely bound.", "°C": [200, 300, 400], "forward": {"rev-vdW-DF2_zero_point_change_to_the_top_eV": -0.06, "rev-vdW-DF2_prefactor_over_the_top_at_300_°C_per_s": "4.7e+12", "log10_rate_constant_per_s": {"rev-vdW-DF2": [-0.7, 1.7, 3.3], "r²SCAN+rVV10": [-0.9, 1.5, 3.2], "optB88-vdW": [-0.8, 1.6, 3.3], "RPBE": [-0.3, 2.0, 3.6], "range": [0.6, 0.5, 0.4], "range_without_RPBE": [0.2, 0.2, 0.1]}}, "backward": {"rev-vdW-DF2_zero_point_change_to_the_top_eV": 0.0, "rev-vdW-DF2_prefactor_over_the_top_at_300_°C_per_s": "6.8e+12", "log10_rate_constant_per_s": {"rev-vdW-DF2": [-0.4, 2.0, 3.6], "r²SCAN+rVV10": [-1.2, 1.3, 3.0], "optB88-vdW": [-0.1, 2.2, 3.8], "RPBE": [0.0, 2.3, 3.9], "range": [1.2, 1.0, 0.9], "range_without_RPBE": [1.1, 0.9, 0.8]}}}, "in_rev-vdW-DF2": {"apart": {"CHCCHC*": "C to 3 Rh; C to 1 Rh; C to 2 Rh (×2)", "CH*": "C to 3 Rh", "CCHC*": "C to 3 Rh (×2); C to 1 Rh"}, "along_the_path": {"before": {"eV_against_the_top_on_the_structures_mesh": -0.1, "parting_C4–C5_Å": 2.17, "bonded": "C to 3 Rh (×3); C to 1 Rh"}, "top": {"eV_against_the_top_on_the_structures_mesh": 0.0, "parting_C4–C5_Å": 2.36, "bonded": "C to 3 Rh (×3); C to 1 Rh"}, "after": {"eV_against_the_top_on_the_structures_mesh": -1.0, "parting_C4–C5_Å": 3.05, "bonded": "C to 3 Rh (×3); C to 1 Rh"}}, "at_the_top": {"bonds_to_the_slab_Å": {"C1–Rh(s)": [1.96, 2.01, 2.1], "C2–Rh(s)": [2.15], "C4–Rh(s)": [1.96, 2.0, 2.08], "C5–Rh(s)": [1.86, 1.96, 2.43]}, "own_bonds_Å": {"C1–C2": 1.45, "C2–H3": 1.09, "C2–C4": 1.45, "C5–H6": 1.1}, "bader_charge_e": -0.77, "bader_charges_e": {"C1": -0.32, "C2": -0.04, "H3": 0.09, "C4": -0.3, "C5": -0.3, "H6": 0.1}, "work_function_eV": {"clean": 5.43, "with_it": 4.95}, "d_band_centre_of_the_bonded_atoms_when_clean_eV": -1.77, "largest_move_of_a_slab_atom_Å": 0.35, "wavenumbers_cm-1": "216i 288 310 413 457 490 501 513 615 630 670 806 825 1046 1140 1177 3022 3053", "structure_Å": "C1 0.00 0.00 1.32; C2 0.19 -1.23 2.06; H3 -0.45 -1.57 2.88; C4 1.15 -2.06 1.36; C5 2.88 -3.67 1.44; H6 2.99 -3.55 2.53; Rh(s) -0.22 -1.59 -0.03; Rh(s) -1.44 0.80 0.18; Rh(s) 1.29 0.80 0.09; Rh(s) 1.26 -3.87 0.35; Rh(s) 2.65 -1.59 0.20; Rh(s) 4.08 -3.95 0.04"}}, "run_times": ["a search for a fragment's poses with the learned potential PET-MAD (70 atoms): 282 s on 16 vCPUs (Intel Xeon).", "a search for a step's saddles with the learned potential PET-MAD (70 atoms): 590 s on 16 vCPUs (Intel Xeon).", "rev-vdW-DF2 search for a saddle and its ends in our DFT code, with the learned potential PET-MAD choosing the steps, 2 runs (70 atoms): 429 to 729 s each on 16 vCPUs (AMD EPYC, Intel Xeon).", "rev-vdW-DF2 relaxation of a slab in our DFT code (64 atoms): 27 s on 16 vCPUs (AMD EPYC).", "rev-vdW-DF2 single point on a slab in our DFT code, with a search for lower electronic states, 3 runs (64 to 70 atoms): 21 to 429 s each on 16 vCPUs (AMD EPYC).", "r²SCAN+rVV10 single point on a slab in our DFT code, with a search for lower electronic states, 2 runs (64 to 70 atoms): 103 to 130 s each on 16 vCPUs (AMD EPYC).", "optB88-vdW single point on a slab in our DFT code, with a search for lower electronic states, 2 runs (64 to 70 atoms): 43 to 59 s each on 16 vCPUs (AMD EPYC).", "RPBE single point on a slab in our DFT code, with a search for lower electronic states, 2 runs (64 to 70 atoms): 26 to 42 s each on 16 vCPUs (AMD EPYC).", "searches for saddles and their ends with a learned potential, and not DFT (70 atoms): 5 s on one shared H100.", "rev-vdW-DF2 force constants of an adsorbate by finite differences in our DFT code (70 atoms): 387 s on 16 vCPUs (AMD EPYC)."]}